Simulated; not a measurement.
{"formula": "NaCu2RuCl8", "space_group": "P-1", "property": "magnetic ground state among collinear orders", "method": {"name": "r²SCAN+rVV10", "program": "dft", "known_error": "On insulators without a U in our tests, it told rightly whether a magnet has a net moment or is an antiferromagnet in 124 of 135, missed measured ordered moments by 0.4 μB on average, and gave an order to 9 of 22 that really have none. Its competing phases and elements may have used any of our builds. Put on one zero, their energies agreed within 0.13 meV per atom in nine of ten, but about one magnetic run in fifty ended in another state."}, "notes": ["The moments are spins alone, and a site's is that within a sphere whose radius is about 0.4 of its atom's shortest bond. That holds only a third to three quarters of a 4d or 5d ion's spin.", "A label such as Cl2 counts that element's sites, in the structure's order.", "r²SCAN binds monovalent Cu in halides too weakly against divalent Cu and the metal, by 0.3 to 0.5 eV for each Cu atom in our tests against measurement. So it makes the real CuCl, CuBr and CuI unstable, and halides with less Cu too stable.", "Without a U, the gap in r²SCAN+rVV10 of a compound with moments on an open d shell can be several times too narrow."], "caution": "Some of these results are doubtful; see the notes after them.", "values": {"magnetic_order": "antiferromagnetic", "kind_of_order_is_decided_in_this_method": false, "net_moment_μB_per_formula_unit": 0.0, "site_moments_μB": {"Cu": [0.36, -0.36], "Ru": [1.25, -1.25], "Cl2": [0.1, -0.1], "Cl3": [0.06, -0.06], "Cl4": [0.08, -0.08]}, "list_of_orders": [{"order": "the ground state's order (spins opposed in none of the Cu–Cu pairs at 3.04 Å, none of the Cu–Ru pairs at 3.75 Å, none at 4.12 Å, all at 5.70 Å and all of the Cu–Cu pairs at 5.82 Å)", "energy_meV_per_magnetic_atom": -0.6}, {"order": "parallel spins", "energy_meV_per_magnetic_atom": 0}, {"order": "spins opposed in none of the Cu–Cu pairs at 3.04 Å, none of the Cu–Ru pairs at 3.75 Å, all at 4.12 Å, all at 5.70 Å and none of the Cu–Cu pairs at 5.82 Å", "energy_meV_per_magnetic_atom": 3.9}, {"order": "Cu opposed to Ru (spins opposed in none of the Cu–Cu pairs at 3.04 Å, all of the Cu–Ru pairs at 3.75 Å, all at 4.12 Å, all at 5.70 Å and none of the Cu–Cu pairs at 5.82 Å)", "energy_meV_per_magnetic_atom": 16.8}, {"order": "spins opposed in all of the Cu–Cu pairs at 3.04 Å, none of the Cu–Ru pairs at 3.75 Å, none at 4.12 Å, all at 5.70 Å and none of the Cu–Cu pairs at 5.82 Å", "energy_meV_per_magnetic_atom": 30}]}, "structure": {"cell": {"a": 5.947, "b": 6.264, "c": 7.801, "alpha": 70.08, "beta": 89.07, "gamma": 76.84}, "sites": [["Na", "1a", 0, 0, 0], ["Cu", "2i", 0.468, 0.334, 0.1882], ["Ru", "1b", 0, 0, 0.5], ["Cl", "2i", 0.0902, 0.2597, 0.22], ["Cl", "2i", 0.1167, 0.2137, 0.654], ["Cl", "2i", 0.3764, 0.7659, 0.5298], ["Cl", "2i", 0.4493, 0.7275, 0.0745]], "relaxed_in": "r²SCAN+rVV10", "starting_structure": "a calculated one from the Alexandria database"}, "ground_state": {"method": "r²SCAN+rVV10", "program": "dft", "energy_above_hull_meV_per_atom": 44}, "notes_on_the_results": {"notes": ["By their coarse meshes of k-points, the list's energies can be several meV off.", "The magnetic order is undecided, since the lowest states are too close to rank with confidence. One of them has a net moment of 3.0 μB per formula unit, and the values are for another. Spins are parallel out to 5.17 Å, and opposed in all of the Cu–Ru pairs at 5.70 Å and in all of the Cu–Cu pairs at 5.82 Å. The spins form alternating (011) layers, 5.5 Å apart.", "This is the lowest state found from 26 collinear starts. The list's distances and energies, per Cu or Ru atom, are from rougher runs with fewer k-points, on the structure relaxed from parallel spins. With the full k-points, and relaxed only where that promised a gain, this state lies 0.7 meV per Cu or Ru atom below parallel spins. Relaxing this order promised next to no gain, so its structure is the one to which the parallel start relaxed. The list leaves out further states, from +4.1 up.", "The ground state leaves out spin–orbit coupling, which is strong on Ru, and can change or remove the moments, and with them the order and any gap."]}}